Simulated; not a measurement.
{"formula": "La2RhAu3Zn4", "space_group": "P-4m2", "property": "orbital make-up of the electronic states", "method": {"name": "r²SCAN, with Löwdin's projections of the states", "program": "our DFT code", "known_error": "In our tests on 61 crystals, our DFT code and VASP agreed within 0.05 eV on a centre and 1 point on a share nine times in ten, but another choice of orbitals often changes a share by 10 to 60% of itself, and typically moves a centre by 0.1 eV, or by 0.3 for an early metal's d and 0.7 for a metal's p."}, "notes": ["Our DFT code projects the states on free atoms' orbitals, made orthogonal by Löwdin's method, and our own script averages over energy, so counts and shares are approximate.", "A shell's centre is the mean energy of the middle 80% of its filled states, over all its element's atoms, and its marks are the means around their 10% and 90% points. Its count includes its share of the bonds, so a formally empty shell has one too.", "In our tests against measurement (in arXiv:1505.05245 and arXiv:2007.11150), r²SCAN put the d states of Zn and Cd 1.6 to 3.2 eV too high.", "Energies are from the Fermi level, and states are counted down to −12 eV, or −17 for La 5d and Zn 3d. A shell may have gaps between its marks, so its centre is a mean and needn't be a level. Weight in a distant band can pull a mark far out, and the centre too.", "Densities of states are of both spins, and are converged to about 5%, except beside narrow peaks and in dips. Those at the Fermi level are averaged over about 0.1 eV, so beside a steep edge they take in its tail.", "The d shell of La is wide enough to take in part of the neighbours' states, so its weight in the filled states and at the Fermi level can be too high.", "The f shell of La is empty in the free atom, so its count is mixed in from other states, and its weight in the filled states and at the Fermi level depends much on the projection.", "These states are calculated without spin–orbit coupling, which would split Au 5d."], "caution": "Some of these results are doubtful; see the notes after them.", "structure": {"cell": {"a": 4.279, "c": 10.925}, "sites": [["La", "2g", 0, 0.5, 0.2407], ["Rh", "1a", 0, 0, 0], ["Au", "1b", 0.5, 0.5, 0], ["Au", "2g", 0, 0.5, 0.6387], ["Zn", "1c", 0.5, 0.5, 0.5], ["Zn", "1d", 0, 0, 0.5], ["Zn", "2g", 0, 0.5, 0.874]], "relaxed_in": "r²SCAN", "starting_structure": "a calculated one from the Alexandria database"}, "values": {"filled_shells": {"La 5d": {"electrons_per_atom": 2.3, "centre_eV": -2.59, "lower_mark_eV": -6.4, "upper_mark_eV": -0.3}, "La 4f": {"electrons_per_atom": 0.2, "centre_eV": -1.95, "lower_mark_eV": -5.6, "upper_mark_eV": -0.2}, "Rh 4d": {"electrons_per_atom": 8.7, "centre_eV": -2.12, "lower_mark_eV": -4.2, "upper_mark_eV": -1.1}, "Au 5d": {"electrons_per_atom": 9.7, "centre_eV": -5.12, "lower_mark_eV": -6.7, "upper_mark_eV": -4.1}, "Zn 3d": {"electrons_per_atom": 10.0, "centre_eV": -7.47, "lower_mark_eV": -7.7, "upper_mark_eV": -6.5}}, "states_at_the_fermi_level_per_eV_per_atom": 0.53, "mean_states_per_eV_per_atom_in_ranges_from_the_fermi_level": {"−1.5 to 0 eV": 0.45, "−0.3 to 0 eV": 0.48, "0 to 0.3 eV": 0.6, "0 to 1.5 eV": 0.62}, "shares_at_the_fermi_level_percent": {"La 5d": 37, "Rh 4d": 7, "La 4f": 5, "Au 5d": 4, "Zn 3d": 1, "the rest": 46}, "states_at_the_fermi_level_per_eV_per_atom_of_its_element": {"La 5d": 0.98, "La 4f": 0.13, "Rh 4d": 0.37, "Au 5d": 0.067, "Zn 3d": 0.009}}, "ground_state": {"method": "r²SCAN", "program": "our DFT code", "energy_above_hull_meV_per_atom": 50, "magnetic_order": "none"}, "notes_on_the_results": {"notes": ["Within 1.5 eV of the Fermi level the density of states, per eV and atom and averaged over about 0.1 eV, is highest (0.86) at +0.45 eV. It stays above half of that from −0.93 to +1.48 eV. Within 1.5 eV of the Fermi level it is lowest (0.32) at −1.10 eV.", "The rest of the states lies in shells that aren't named, such as most elements' outer s, or in no orbital, as between the atoms. At the Fermi level it is so large that the named shells are a poor description. Most metals' empty p shells aren't projected on, so their neighbours' counts and shares take in part of that weight."]}, "run_times": {"this_property": ["Our DFT code, r²SCAN single point with density of states (10 atoms, 256 k-points, 1,350-point k-mesh for the density of states): 42 s on 16 vCPUs (AMD EPYC)."]}}